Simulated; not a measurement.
{"formula": "Y3Al5O12", "space_group": "Ia-3d", "property": "the electronic and static permittivities, Born charges and optical vibrations at Γ", "method": {"name": "the dielectric response, starting from the crystal as relaxed in r²SCAN+rVV10", "program": "our DFT code", "run_in": "r²SCAN+rVV10", "as_run": ["Our DFT code calculated the response to a field by perturbation theory in r²SCAN, and the vibrations at Γ from displacements in r²SCAN+rVV10, for the relaxed crystal."], "by_quantity": ["birefringence: r²SCAN, of the electrons alone, at long wavelengths; in size", "electronic permittivity: r²SCAN", "refractive index: r²SCAN, of the electrons alone, at long wavelengths"], "in_general": "Perturbation theory gives the electronic permittivity and, except in most magnets, the Born charges. Where it can't take the ground state's functional, another stands in. Harmonic vibrations give the ions' part. Against measurements, r²SCAN's electronic permittivity was typically 5% off (HSE06's 2%), at worst 31% high or 66% low, and the top frequency 3%. Across 120 crystals, r²SCAN's static permittivity was typically 4% off below 20, and 21% above. Our DFT code gives the electrons' response and force constants. A repeat uses VASP. Our own scripts take slopes where runs give only forces or Berry phases, impose symmetry and sum rules, find the modes, and apply Gonze and Lee's formulas."}, "notes": ["Our DFT code calculated the response to a field by perturbation theory in r²SCAN, and the vibrations at Γ from displacements in r²SCAN+rVV10, for the relaxed crystal."], "values": {"electronic_permittivity": "3.4 (in r²SCAN)", "static_permittivity": 10.9, "refractive_index": "1.844 (in r²SCAN)", "birefringence": "0 (in r²SCAN)", "lowest_optical_vibration_at_Γ_in_cm⁻¹": 122, "highest_vibration_at_Γ_without_the_longitudinal_shift_in_cm⁻¹": 872, "highest_vibration_at_Γ_with_the_longitudinal_shift_in_cm⁻¹": 872}, "structure": {"cell": {"a": 11.984}, "sites": [["Y", "24c", 0.125, 0, 0.25], ["Al", "16a", 0, 0, 0], ["Al", "24d", 0.375, 0, 0.25], ["O", "96h", 0.0308, 0.0507, 0.6488]], "relaxed_in": "r²SCAN+rVV10", "starting_structure": "a measured one from the Crystallography Open Database"}, "notes_on_the_results": {"notes": ["Electronic permittivity ε∞, with the ions held: 3.40. Well below the gap and above the vibrations, the mean gives a refractive index of 1.844.", "Born charges in e, as means over directions: Y +3.66, Al1 +3.02 (principal values +2.84, +2.84 and +3.38), Al2 +2.69 (principal values +2.51, +2.51 and +3.03), O −2.09.", "Static permittivity, with the ions free and the cell held: 10.9. Of the 7.45 that the ions add to the mean, 1.48 comes from the vibration at 163 cm⁻¹ (kinetic energy 65% Y, 18% O and 16% Al), 1.08 from that at 457 cm⁻¹ (70% Al and 26% O) and 0.89 from that at 438 cm⁻¹ (65% O and 35% Al). The polar vibrations' mean frequency, weighted by what each adds and taken over inverse squares, is 271 cm⁻¹.", "Optical vibrations at Γ, without the longitudinal shift, run from 122 to 872 cm⁻¹, and number 237. The lowest one's kinetic energy is 82% Y and 12% O, and the highest one's 59% O and 41% Al. With the field that a long polar wave brings, the polar vibrations reach 862 cm⁻¹ at most, so the highest frequency is still the 872 of one that isn't polar."]}, "run_times": {"this_calculation": ["Our DFT code, r²SCAN+rVV10 finite-difference Γ-point phonons with their ground state (80 atoms, 3×3×3 k-mesh): 3.9 min on 16 vCPUs (AMD EPYC).", "Our DFT code, r²SCAN DFPT permittivity and Born charges with their ground state (80 atoms, 3×3×3 k-mesh, 3×3×3 k-mesh for the density and further k-points of its own for the field's response): 38 s on 16 vCPUs (AMD EPYC).", "Together these used 73 vCPU-minutes."]}}